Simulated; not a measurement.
{"formula": "AgRhS2", "space_group": "R-3m", "property": "Seebeck coefficient against doping and temperature", "of": {"carriers": "holes"}, "method": {"name": "Boltzmann equation at a constant relaxation time, on HSE06's bands with spin–orbit coupling, as our own script fitted them to its levels and r²SCAN's", "program": "The DFT code and BoltzTraP2 26.3.1", "known_error": "In our tests on 16 doped crystals with gaps under 1 eV in r²SCAN, it missed 66 measured coefficients by 20 μV/K in the median, and nine in ten by under 70."}, "notes": ["BoltzTraP2 interpolated the bands from 403 k-points that symmetry leaves distinct, and misses further points near the edges by about 3 meV.", "Each mass is that of one parabolic band with as many holes and the same conductivity or Seebeck coefficient.", "The values without an axis are for grains of all orientations side by side.", "While one sign of carrier conducts, the coefficient depends on how the relaxation time changes with energy, and not on its length. The second set of values has scattering in proportion to the density of states, which in doped crystals missed measurements by more, nearly always falling short, and sometimes had the wrong sign.", "Doping only moves the Fermi level in the static crystal's bands, which is crude at 10²¹ per cm³. Phonon drag and polarons are left out, and whether the crystal can be so doped or so heated isn't calculated.", "The remaining notes are on the crystal's structure and ground state.", "r²SCAN puts Cu's and Ag's filled d levels too high, so such a compound's gap is typically 0.6 to 1.1 eV too narrow, and can close."], "caution": "Some of these results are doubtful; see the notes after them.", "structure": {"cell": {"a": 3.534, "c": 21.439}, "sites": [["Ag", "3a", 0, 0, 0], ["Rh", "3b", 0, 0, 0.5], ["S", "6c", 0, 0, 0.1107]], "relaxed_in": "r²SCAN", "starting_structure": "a calculated one from the Open Quantum Materials Database"}, "values": {"net_doping_per_cm3": [1e+18, 1e+19, 1e+20, 1e+21], "seebeck_coefficient_microvolt_per_K": {"300 K": [700, 502, 303, 107], "600 K": [764, 566, 368, 173], "900 K": [805, 609, 411, 216]}, "seebeck_coefficient_with_scattering_by_density_of_states_microvolt_per_K": {"300 K": [702, 504, 304, 92], "600 K": [741, 542, 343, 140], "900 K": [763, 575, 376, 179]}, "seebeck_coefficient_by_axis_microvolt_per_K": {"a": {"300 K": [704, 506, 307, 114], "600 K": [774, 576, 378, 184], "900 K": [819, 623, 425, 230]}, "c": {"300 K": [696, 498, 298, 100], "600 K": [752, 554, 355, 159], "900 K": [786, 589, 390, 194]}}, "conductivity_over_relaxation_time_1e18_per_ohm_m_s": {"300 K": [0.015, 0.15, 1.5, 16], "600 K": [0.015, 0.15, 1.5, 15], "900 K": [0.015, 0.15, 1.5, 15]}, "conductivity_over_relaxation_time_by_axis_1e18_per_ohm_m_s": {"a": {"300 K": [0.012, 0.12, 1.2, 13], "600 K": [0.013, 0.13, 1.3, 13], "900 K": [0.013, 0.13, 1.3, 13]}, "c": {"300 K": [0.021, 0.21, 2.1, 21], "600 K": [0.021, 0.21, 2.1, 20], "900 K": [0.019, 0.19, 1.9, 18]}}, "undoped_seebeck_coefficient_microvolt_per_K": {"900 K": -670}, "undoped_seebeck_coefficient_with_scattering_by_density_of_states_microvolt_per_K": {"900 K": -903}, "undoped_seebeck_coefficient_by_axis_microvolt_per_K": {"a": {"900 K": -694}, "c": {"900 K": -631}}, "undoped_conductivity_over_relaxation_time_1e18_per_ohm_m_s": {"900 K": 0.0012}, "undoped_conductivity_over_relaxation_time_by_axis_1e18_per_ohm_m_s": {"a": {"900 K": 0.0011}, "c": {"900 K": 0.0013}}, "undoped_carriers_of_each_sign_per_cm3": {"900 K": 1.3e+16}, "fermi_level_below_the_valence_band_top_eV": {"300 K": [-0.16, -0.1, -0.04, 0.06], "600 K": [-0.35, -0.23, -0.11, 0.03], "900 K": [-0.56, -0.39, -0.2, 0.0]}, "conductivity_mass_in_electron_masses": {"300 K": [1.9, 1.9, 1.9, 1.8], "600 K": [1.8, 1.8, 1.8, 1.8], "900 K": [1.9, 1.9, 1.9, 1.9]}, "seebeck_mass_in_electron_masses": {"300 K": [5.0, 5.0, 4.8, 3.9], "600 K": [4.1, 4.1, 4.0, 3.8], "900 K": [3.8, 3.8, 3.8, 3.7]}, "highest_power_factor_over_relaxation_time_1e10_W_per_m_K2_s": {"300 K": 20, "600 K": 46, "900 K": 69}, "doping_at_that_power_factor_per_cm3": {"300 K": 5e+20, "600 K": 1e+21, "900 K": 1e+21}, "seebeck_coefficient_at_that_power_factor_microvolt_per_K": {"300 K": 167, "600 K": 173, "900 K": 216}, "gap_of_these_bands_eV": 1.64}, "ground_state": {"method": "r²SCAN", "program": "dft", "energy_above_hull_meV_per_atom": 0, "magnetic_order": "none"}, "notes_on_the_results": {"notes": ["The bands are r²SCAN's, corrected by a fit to HSE06's own levels at 82 k-points. Near the edges the fit misses a point that is left out of it by about 8 meV, on average.", "The bands have a gap of 1.64 eV, against a gap of 0.91 eV in r²SCAN with spin–orbit coupling.", "Within 0.3 eV of their top, the valence bands have maxima at a point near k = (0.15, 0, 1.2) (one valley) and at a point near k = (0.11, 0, 1.46) (one valley, 0.12 eV lower). Here k is in the reciprocal axes of the conventional cell. Valleys with a barrier of under 15 meV between them count as one.", "At 900 K and light doping, the undoped crystal's own electrons and holes shrink the second set's values, which then hang on the gap.", "The undoped values hang on the gap, and the coefficient above all on the assumption that electrons and holes have the same relaxation time. At 900 K they hold only for a perfect crystal, since a real one's defects can outnumber so few carriers. At 900 K the coefficient can be tens of μV/K off, since the sums count no state over 18 kT from the Fermi level. At 300 and 600 K the gap is too wide for the sums to give them.", "The highest power factor is sought among the dopings of 10¹⁷ to 10²¹ per cm³ that give the coefficient the carriers' own sign, and leave the Fermi level within 0.5 eV of the gap. At 600 and 900 K it is still rising at one of those limits."]}, "run_times": {"this_property": ["r²SCAN+SOC single point with band energies, 4 runs (4 atoms, 196 k-points): from 9 s (bands at 14 k-points) to 22 s (bands at 66 k-points) on 4 vCPUs (AMD EPYC), summing to 52 s.", "r²SCAN+SOC single point with band energies, 2 runs (4 atoms, 196 k-points): 11 s (bands at 215 k-points) and 15 s (bands at 192 k-points) on 16 vCPUs (AMD EPYC).", "Gaussian-process model of a hybrid's correction to the bands, 4 runs: 1 to 2 s each on 4 vCPUs, summing to 5 s.", "HSE06+SOC single point with band energies, 3 runs (4 atoms, 100 k-points, light settings): from 33 s (bands at 20 k-points) to 42 s (bands at 28 k-points) on 16 vCPUs (AMD EPYC), summing to 1.8 min.", "BoltzTraP2, band interpolation and Boltzmann transport (4 atoms, 4 bands, 403 irreducible k-points): 6 s on 4 vCPUs (Intel Xeon).", "BoltzTraP2, band interpolation and search for valleys (4 atoms, 4 bands, 403 irreducible k-points): 5 s on 4 vCPUs (Intel Xeon).", "Together these used 41 vCPU-minutes."]}}